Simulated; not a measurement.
{"formula": "CaZn2P2", "space_group": "P-3m1", "property": "the gap and the moments in a hybrid functional", "method": {"name": "a hybrid functional, starting from the crystal as relaxed in r²SCAN", "program": "dft", "settings": {"hybrid": "PBE0"}, "run_in": "PBE0", "as_run": ["The DFT code calculated the crystal as relaxed in r²SCAN, with no atom moved, in PBE0, which has 25% exact exchange at every range, with the rest of exchange and correlation from PBE."], "in_general": "Bands and any moments are made self-consistent in the hybrid from the ground state's magnetic order, with atoms held and without spin–orbit coupling. The less a crystal screens, the more exact exchange it needs. In our tests against 125 nonmagnetic solids' measured gaps, HSE06 was mostly nearer where PBE0 gave under 5 eV, which averaged 0.5 too wide. PBE0 was nearer above. Beyond 6.5 eV both fell short. The DFT code gives the levels and the moments, and our own scripts find the band edges among them."}, "notes": ["The DFT code calculated the crystal as relaxed in r²SCAN, with no atom moved, in PBE0, which has 25% exact exchange at every range, with the rest of exchange and correlation from PBE."], "structure": {"cell": {"a": 4.013, "c": 6.812}, "sites": [["Ca", "1a", 0, 0, 0], ["Zn", "2d", "1/3", "2/3", 0.3668], ["P", "2d", "1/3", "2/3", 0.7367]], "relaxed_in": "r²SCAN", "starting_structure": "a measured one from the Crystallography Open Database"}, "values": {"band_gap_by_PBE0_in_eV": 2.17}, "notes_on_the_results": {"notes": ["Band gap (PBE0): 2.17 eV, indirect, from Γ to M. The least direct gap is 2.57 eV, at Γ. r²SCAN's own gap is 1.12 eV, and its least direct gap is 1.43 eV."]}, "run_times": {"this_calculation": ["PBE0 single point with band energies (5 atoms, 196 k-points, bands at 3 k-points): 11 s on 16 vCPUs (AMD EPYC)."]}}